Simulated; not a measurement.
{"formula": "Tl2CeSnTe4", "space_group": "P2/m", "property": "relaxed structure and formation energy", "method": {"name": "r²SCAN+rVV10", "program": "our DFT code", "known_error": "On compounds with a large volume per atom in our tests, it missed measured formation enthalpies by 0.06 eV per atom and volumes by 1.7% on average. Its competing phases and elements may have used any of our builds. Put on one zero, their energies agreed within 0.13 meV per atom in nine of ten, but about one magnetic run in fifty ended in another state."}, "notes": ["A learned potential took the relaxation's first steps, and DFT finished it. No distortion of lower symmetry was looked for, except any that an order of spins or orbitals brings, so the crystal may be unstable against one.", "The values with spin–orbit coupling rest on a further run, with no atom moved and the spins started along c. All the others leave it out. In our tests on six compounds, our DFT code and VASP differed by 0.01 eV per atom on average in the coupling's effect on the formation energy.", "The hull is built from a list of measured and predicted phases of these elements, in the same method. Most of those were relaxed by a learned potential and then loosely by DFT, which in a few left the potential's cell as it was.", "Without spin–orbit coupling, which lowers free atoms of Tl, Pb, Bi and Po, the cohesive energy is too high.", "The states at the Fermi level are averaged over about 0.1 eV.", "A label such as Tl1 counts that element's sites, in the structure's order.", "The formation energy is relative to hcp Tl, fcc Ce, grey Sn and trigonal Te.", "Our list of phases has no other structure of this formula, so none was compared.", "r²SCAN leaves the 4f electron of trivalent Ce at the Fermi level, which can make an insulator a metal. A partly filled 4f shell has several states in r²SCAN, and a calculation can end in one that is up to 0.1 eV per atom above the lowest.", "r²SCAN+rVV10 can give a metal moments that are too large, or that the real one lacks, and can choose the wrong order.", "The moment on Ce is the spin alone, without the orbital moment, which opposes the spin and is usually larger."], "values": {"formation_energy_eV_per_atom": -0.74, "energy_above_hull_meV_per_atom": 37, "cohesive_energy_eV_per_atom": 3.56, "band_gap_eV": 0.0, "states_at_fermi_level_per_eV_per_atom": 0.92, "unenhanced_sommerfeld_coefficient_mJ_per_K2_per_mol_of_atoms": 2.16, "density_g_per_cm3": 7.06, "volume_Å3_per_atom": 34.61, "magnetic_order": "antiferromagnetic", "kind_of_order_is_decided_in_this_method": true, "net_moment_μB_per_formula_unit": 0.0, "formation_energy_with_spin_orbit_eV_per_atom": -0.708, "band_gap_with_spin_orbit_eV": 0.0, "states_at_fermi_level_with_spin_orbit_per_eV_per_atom": 0.91, "dimensions_of_bonding": 3, "is_polar": false, "nearest_neighbours_Å": {"Sn–Te": 3.12, "Ce–Te": 3.13, "Tl–Te": 3.38}, "neighbours": {"Tl1": "6 Te (4 at 3.39 and 2 at 3.43 Å) [TlTe₆ octahedron, angles 81 to 99°]", "Tl2": "6 Te (4 at 3.38 and 2 at 3.41 Å) [TlTe₆ octahedron, angles 81 to 99°]", "Ce": "6 Te (4 at 3.13 and 2 at 3.17 Å) [CeTe₆ octahedron]", "Sn": "6 Te (4 at 3.12 and 2 at 3.15 Å) [SnTe₆ octahedron]", "Te1": "2 Ce at 3.13 Å, 1 Sn at 3.15 Å and 3 Tl (2 at 3.38 and 1 at 3.43 Å)", "Te2": "2 Sn at 3.12 Å, 1 Ce at 3.17 Å and 3 Tl (2 at 3.39 and 1 at 3.41 Å)"}, "lowest_mixture_of_other_formulas": [{"formula": "TlCeTe2", "space_group": "R-3m", "share_of_atoms": 0.5, "formation_energy_eV_per_atom": -1.244, "structure_is_by_analogy": true}, {"formula": "Tl2SnTe3", "space_group": "Pnma", "share_of_atoms": 0.321, "formation_energy_eV_per_atom": -0.316, "structure_is_from": "the Materials Project"}, {"formula": "TlSn4Te5", "space_group": "R-3m", "share_of_atoms": 0.179, "formation_energy_eV_per_atom": -0.299, "structure_is_from": "OQMD"}], "energy_above_that_mixture_meV_per_atom": 37}, "structure": {"cell": {"a": 7.959, "b": 4.399, "c": 8.308, "beta": 107.81}, "sites": [["Tl", "1a", 0, 0, 0], ["Tl", "1e", 0.5, 0.5, 0], ["Ce", "1f", 0, 0.5, 0.5], ["Sn", "1g", 0.5, 0, 0.5], ["Te", "2m", 0.2431, 0, 0.723], ["Te", "2n", 0.2599, 0.5, 0.2772]], "relaxed_in": "r²SCAN+rVV10", "before_relaxation": {"source": "a calculated one from the Alexandria database", "space_group": "P2/m", "cell": {"a": 7.994, "b": 4.54, "c": 8.367, "beta": 107.93}, "sites": [["Tl", "1a", 0, 0, 0], ["Tl", "1e", 0.5, 0.5, 0], ["Ce", "1f", 0, 0.5, 0.5], ["Sn", "1g", 0.5, 0, 0.5], ["Te", "2m", 0.233, 0, 0.715], ["Te", "2n", 0.2503, 0.5, 0.2828]]}}, "notes_on_the_results": {"notes": ["Through its 6 Te, Tl1 shares edges with 6 Tl, 4 Ce and 2 Sn, and corners with 6 Sn. Through its 6 Te, Tl2 shares edges with 6 Tl, 2 Ce and 4 Sn, and corners with 6 Ce. Through its 6 Te, Ce shares edges with 6 Tl, 2 Ce and 4 Sn, and corners with 6 Tl. Through its 6 Te, Sn shares edges with 6 Tl, 4 Ce and 2 Sn, and corners with 6 Tl."]}, "run_times": {"relaxation_and_ground_state": ["The learned potential PET-MAD, first guess at the structure, which DFT may not use (8 atoms): 13 s on 4 vCPUs (Intel Xeon).", "Our DFT code, r²SCAN+rVV10 single point, 2 runs (8 atoms): 18 s (168 k-points, light settings) and 34 s (32 k-points, spin-polarised) on 4 vCPUs (Intel Xeon).", "Our DFT code, r²SCAN+rVV10 single point, 8 runs (spin-polarised, light settings): from 15 s (8 atoms, 168 k-points) to 40 s (16 atoms, 90 k-points) on 16 vCPUs (Intel Xeon), summing to 3.1 min.", "Our DFT code, r²SCAN+rVV10 relaxation, 4 runs (spin-polarised): from 50 s (8 atoms, 336 k-points, 4 steps) to 73 s (16 atoms, 160 k-points, 3 steps) on 16 vCPUs (Intel Xeon), summing to 3.9 min.", "Our DFT code, r²SCAN+rVV10 single point, 5 runs (spin-polarised, light settings): from 58 s (8 atoms, 160 k-points) to 7.0 min (16 atoms, 80 k-points) on 16 vCPUs (Intel Xeon), summing to 14 min.", "Our DFT code, r²SCAN+rVV10 relaxation, 2 runs (16 atoms, spin-polarised): 14 min (168 k-points, 3 steps) and 22 min (72 k-points, 8 steps) on 32 vCPUs (Intel Xeon).", "Our DFT code, r²SCAN+rVV10 single point with band energies (16 atoms, 168 k-points, bands at 138 k-points, spin-polarised): 1.9 min on 16 vCPUs (AMD EPYC).", "Our DFT code, r²SCAN+rVV10 single point with density of states (16 atoms, 36 k-points, 288-point k-mesh for the density of states, spin-polarised): 49 s on 16 vCPUs (AMD EPYC).", "Our DFT code, r²SCAN+rVV10+SOC single point with density of states (16 atoms, 36 k-points, 288-point k-mesh for the density of states): 81 min on 16 vCPUs (Intel Xeon).", "Together these used 47 vCPU-hours."]}}